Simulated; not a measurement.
{"formula": "SrY2O4", "space_group": "Cmcm", "property": "point defect", "of": {"defect": "Mg on Y's site"}, "method": {"name": "r²SCAN supercell at one k-point, searched from several starting structures in PBEsol, corrected for its size, and set against HSE06's band edges", "program": "VASP 6.6.1, with our DFT code for the band edges and the permittivity, and pydefect 0.10.1 for the correction", "known_error": "Twenty-four acceptors' levels were 0.26 eV from measured ones on average, and mostly too deep, and localised holes were up to 0.8 eV too deep; formation energies were 0.5 eV off for Schottky and Frenkel pairs, nearly all in halides, and a like calculation of neutral oxygen vacancies was 0.8 eV off."}, "notes": ["Charges from +1 to −1 were calculated, in a supercell of 70 atoms whose images lie 10.1 Å apart. There, at one mean-value k-point, away from Γ, VASP relaxed ten defect structures with PBEsol, and then, with r²SCAN, the best at each charge that the defect held. A relaxation stops, often at its first step in the second functional, once it is predicted to gain under 4 meV more in the first or 8 meV in the second, and that gain is counted. One that runs out of steps may have up to 50 meV left. The size correction (after Kumagai and Oba) uses a static permittivity of 16.2 to 19.2 by axis.", "This Mg has no valence electron left to give once the defect's charge is −1, so at +1 the further holes are on the host's atoms. Only the nearest neighbours are listed, so longer bonds may be left out. HSE06 often makes so wide a gap too narrow, by a few tenths of an eV or, in the widest, by over 2 eV, so levels may lie further from one edge or both than is given, and one just inside the true gap may be missed. The edges' error also passes into the formation energies of charged states, and of those with a shallow or localised carrier.", "The remaining notes are on the crystal's structure and ground state.", "The gap in r²SCAN is typically 20 to 30% too narrow, by our tests."], "caution": "Some of these results are doubtful; see the notes after them.", "values": {"host_band_gap_eV": 4.7, "stable_charges": [1, 0, -1], "transition_levels": [{"charges": "+1/0", "above_valence_band_eV": null, "below_conduction_band_eV": null}, {"charges": "0/-1", "above_valence_band_eV": 1.35, "below_conduction_band_eV": 3.35, "kind": "hole localised at the defect"}], "formation_energy_with_fermi_level_at_valence_band_top_eV": {"+1": 1.39, "0": 1.59, "-1": 2.94}, "formation_energy_with_fermi_level_in_mid_gap_eV": 0.59, "growth_for_these_energies": {"favours_the_defect": "most", "chemical_potentials_from_elements_at_0_K_eV": {"Mg": -4.85, "Y": -8.03}, "in_equilibrium_with": ["the phases into which the crystal would decompose, in its place", "O₂ gas at 1000 K and 1 bar", "solid Y₂O₃ from the Materials Project", "solid MgO from the Materials Project"]}, "unpaired_electrons": {"+1": 0, "0": 1, "-1": 0}, "capture_of_a_carrier": {"charge_before": 0, "captures": "electron", "zero_phonon_line_eV": 3.35, "relaxation_energy_eV": 1.19, "mean_phonon_energy_meV": 45, "huang_rhys_factor": 26.4, "classical_barrier_to_nonradiative_capture_eV": 0.97, "emission_peak_if_radiative_eV": 2.16, "emission_width_at_300_K_eV": 0.65}}, "structure": {"cell": {"a": 3.363, "b": 11.15, "c": 11.096}, "sites": [["Sr", "4c", 0, 0.1128, 0.25], ["Y", "8f", 0, 0.3669, 0.0727], ["O", "4a", 0, 0, 0], ["O", "4c", 0, 0.4545, 0.25], ["O", "8f", 0, 0.2645, 0.6087]], "relaxed_in": "r²SCAN", "starting_structure": "a calculated one from the Alexandria database"}, "ground_state": {"method": "r²SCAN", "program": "our DFT code", "energy_above_hull_meV_per_atom": 32, "magnetic_order": "none"}, "notes_on_the_results": {"notes": ["Aligned by the mean electrostatic potential, HSE06's valence-band top lies 0.76 eV below r²SCAN's, and its conduction-band bottom 0.26 eV above r²SCAN's, whose gap is 3.68 eV with the supercell's settings. Unless it is said below, a deep level stays put while those edges move, so its depth changes by that edge's shift.", "The level (+1/0) isn't settled, since if the localised hole comes out too deep, it comes out too near the valence band. The crossing (+1/−1) doesn't depend on that, and lies 0.77 eV above the valence-band top. At the level (0/−1) the hole is localised on a single O (one with 1 Mg, 2 Sr and 1 Y neighbours). Its energy is taken from the orbital that it empties, in the distorted cell with that orbital filled, since r²SCAN would spread it out, and moves with the valence-band top from r²SCAN to HSE06.", "At a charge of −1, it has 5 O at 2.09 to 2.56 Å, where Y had 6 O at 2.20 to 2.38 Å (of which 1 O is now 2.60 Å away). At a charge of +1, it has 5 O at 2.01 to 2.13 Å, where Y had 6 O at 2.20 to 2.38 Å (of which 1 O is now 2.67 Å away), and lies 0.4 Å off the site, and one O atom has moved 1.1 Å off its site, and two O have formed a bond of 1.53 Å. At a charge of 0 the defect has the localised hole. 82% of its orbital is on one O. The O's bond to Mg, of 2.09 Å, lengthens by 0.03 Å, its bond to Y, of 2.19 Å, lengthens by 0.23 Å, and its 2 bonds to Sr, of 2.46 Å, lengthen by 0.19 Å.", "These energies put the crystal 22 meV per atom above its competing phases of other formulas, which is within the functional's error, so it is taken as level with them, which narrows the chemical potentials' range or fixes them.", "At a charge of 0 the defect can capture an electron from the conduction-band bottom, which frees 3.35 eV. The atoms then move, by 2.7 amu^½ Å in mass-weighted distance, and give 1.19 eV to phonons, so the emission peaks at 2.16 eV. Of that relaxation, 0.39 eV is the correction for the cell's size, mostly for the ions' polarisation beyond it. The motion and its forces are only those within the cell. By the forces that set off that motion, the phonons' mean energy is 45 meV, and so the Huang–Rhys factor is 26. That makes the band 0.55 eV wide at half its height in the cold, and 0.65 eV at 300 K. The two states' parabolas cross 0.97 eV up, which is the classical barrier to capture without light. Any error in HSE06's gap passes into these energies. Stiff modes rule the phonons' mean energy, so the Huang–Rhys factor is a lower bound. In our tests in GaN, this method's emission peaks were 0.15 to 0.9 eV too low.", "By this method a hole also traps itself in the perfect crystal, by 0.62 eV, so no more than the rest of its depth binds it to the defect.", "These numbers aren't settled, and are only for information. Counted from the valence-band top, the runs put the level (+1/0) at 0.20 eV.", "O₂ is taken as no richer than at 1000 K and 1 bar, and all else is at 0 K. With the Fermi level less than 1.76 eV below the conduction-band bottom its energy is below zero, so it would form until it had pushed the Fermi level back.", "The remaining notes are on the crystal's structure and ground state.", "The crystal lies 32 meV per atom above another structure of this formula, a measured one (COD 2002282) in space group Pnma."]}, "run_times": {"this_property": ["Our DFT code, r²SCAN single point (14 atoms, 48 k-points): 9 s on 4 vCPUs (AMD EPYC).", "Our DFT code, HSE06 single point with band energies (14 atoms, 24 k-points, bands at 1 k-point): 30 s on 16 vCPUs (AMD EPYC).", "Our DFT code, r²SCAN single point with band energies (14 atoms, 96 k-points, bands at 4 k-points): 13 s on 4 vCPUs (AMD EPYC).", "Our DFT code, r²SCAN DFPT Γ-point phonons, permittivity and Born charges with their ground state (14 atoms, 48 k-points, further k-points of its own for the field's response): 28 s on 16 vCPUs (AMD EPYC).", "pydefect, finite-size charge corrections, 18 runs: 2 to 4 s each on 4 vCPUs, summing to 47 s.", "Its runs, timed or not, include those on the perfect crystal, and any on an element, but not those behind its hull of competing phases."]}}